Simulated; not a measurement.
{"formula": "KAsSe2", "space_group": "Cc", "property": "the band gap in LAK, TASK, mTASK or HLE17, semilocal stand-ins for a hybrid", "method": {"name": "a meta-GGA made for gaps, starting from the crystal as relaxed in r²SCAN+rVV10", "program": "VASP 6.6.1", "settings": {"functional": "HLE17"}, "run_in": "HLE17", "in_general": "Each meta-GGA is self-consistent on the ground state's structure and magnetic order, without spin–orbit coupling. Against measured gaps, our mean signed errors for s–p semiconductors and for insulators over 4.5 eV were: TASK +0.1 and −0.5 eV, mTASK +0.4 and +0.5, LAK −0.2 and −2.4, HLE17 −0.3 and −1.7, and r²SCAN −0.6 and −2.5. All were low for oxides with empty d shells, and TASK averaged −0.7 in oxides and fluorides. VASP gives the levels, and our own scripts find the band edges. Any check in GPAW calls Libxc through a wrapper of our own for LAK and HLE17, and makes some of its PAW files afresh.", "caveats": ["HLE17's authors scaled its exchange and correlation empirically, partly to match semiconductors' measured band gaps, and this crystal may have been among those used.", "It is sometimes given in P1, a subgroup of this structure's Cc."]}, "values": {"band_gap_in_HLE17_in_eV": 1.92, "excess_of_the_least_direct_gap_over_the_band_gap_in_HLE17_in_eV": 0.08}, "structure": {"cell": {"a": 7.72, "b": 10.449, "c": 12.673, "beta": 108.74}, "sites": [["K", "4a", 0, 0.028, 0], ["K", "4a", 0.0606, 0.2808, 0.7653], ["As", "4a", 0.014, 0.4275, 0.4419], ["As", "4a", 0.0683, 0.3412, 0.173], ["Se", "4a", 0.3057, 0.4881, 0.2085], ["Se", "4a", 0.3557, 0.2259, 0.004], ["Se", "4a", 0.3409, 0.0529, 0.7416], ["Se", "4a", 0.3773, 0.1285, 0.4764]], "relaxed_in": "r²SCAN+rVV10", "starting_structure": "a calculated one from the Materials Project"}, "notes_on_the_results": {"notes": ["Band gap in HLE17, by VASP, on the structure that r²SCAN+rVV10 gave: 1.92 eV, indirect, from a point near k = (0, 0.31, 0) to the zone-boundary point k = (0, 1, 0). The least direct gap is 2.00 eV, at the zone-boundary point k = (0, 1, 0). Here k is in the reciprocal axes of the conventional cell.", "Band gap in r²SCAN+rVV10 itself, by our DFT code in the ground state: 1.77 eV, indirect, from a point near k = (0, 0.35, 0) to a point near k = (0.05, 1, −0.21)."]}, "run_times": {"this_calculation": ["VASP, HLE17 ground state and band-edge search (16 atoms, 24 k-points): 8.4 min on 16 vCPUs (Intel Xeon)."]}}